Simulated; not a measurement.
{"film": "amorphous InGaZnO₄ of low density (4.75 g/cm³)", "defect": "one H in an oxygen vacancy", "method": "Plane-wave PAW DFT in VASP 6.6.1, with the potentials In_d, Ga_d_GW, Zn, O and H, at 450 eV, in a periodic amorphous cell of about 72 metal atoms, made self-consistent at the one k-point (¼, ¼, ¼). Each run begins with a rough one in PBEsol, which in a charged cell gives a BRMIX warning, as it starts from neutral atoms. Every run is a single point at a structure that r²SCAN relaxed in our DFT code, in a cell that a learned potential had quenched. A defect's structure is a minimum from a search about one site. It needn't be the lowest there, nor its charge the stable one. The cell has one defect for about 100 O, and a uniform background cancels any charge. Its O are matched to the perfect film's by the least movement, which also names any vacant site, and a distance from the defect is from the nearest of that site and its H. r²SCAN and LAK are meta-GGAs, and HSE06 is a screened hybrid. A quadrupole coupling, as NMR sees it, is C_Q = eQV_zz/h, where V_zz is the largest principal value in size of the electric field gradient at the nucleus, with the atoms at rest and no spin. η is that tensor's asymmetry, from 0 to 1, and near 1 the sign of C_Q means little. Q is 2.85783 for ²H, −25.58 for ¹⁷O, 772 for ¹¹⁵In, 107 for ⁷¹Ga and 122 for ⁶⁷Zn, in mb (Pyykkö, Mol. Phys. 116, 1328, 2018), the last good to 8%. The cores are frozen, so their polarisation is left out. The atoms described are any H, any hydroxyl's O, the nearest metal to any H on metal and, where electrons are trapped, the nearby metal or pair of metals whose spheres gain most s electrons in r²SCAN. Beside an H, those must also match the metals that hold the electrons in our DFT code. If that leaves no O or no metal, the most changed one is added, which is that within 4 Å whose 1s level the defect moves most, up or down. In, Ga and Zn count as bonded to O within 2.65, 2.35 and 2.5 Å, and to H within 2.45, 2.2 and 2.25, and H to O within 1.3.", "film's_making": "The film is modelled by 8 cubic, periodic and stoichiometric cells of 168 atoms, with no surface and no hydrogen of their own. A learned potential cooled each from a melt, at 10 K/ps from 1,900 to 700 K, in a swollen box that it then released, which left it less dense, with wider voids. r²SCAN relaxed the cells to zero pressure, though a cube keeps a shear stress of about 1 GPa, and aged them: it put a vacancy (neutral, and +2) or a proton at each O, or a hydride beside each metal atom, relaxed, undid that and relaxed again, and kept any form that was over 0.04 eV lower with no O–O or metal–metal bond. A wider search can still find lower ones. A sputtered or ALD film isn't made so, and its structure may differ.", "known_errors": "Against PySCF's r²SCAN with all electrons in 11 small molecules, the gradients at In, Ga and Zn were on average 10 to 12% too small with the usual potentials, and 2 to 4% with semicore ones, which free the next s and p shells. With either they were about 4% too small at O, and 3% too large at H. In four cells of amorphous InGaZnO₄, semicore potentials raised In's by 10%, Ga's by 9% and Zn's by 4%. No value here is corrected for that. In five defects' cells with the usual potentials, a cutoff of 600 eV or four k-points moved an element's in r²SCAN by under 1% on average. No larger cell was tried, and no second code has repeated a film.", "lab_check": "Against seven measured couplings of Zn, Ga and O in crystalline oxides and hydroxides, r²SCAN's median miss was 20%, which misses our bar of 15%, LAK's 20% and HSE06's 18%. r²SCAN's were 20 to 26% too small at three Ga, 43% at the one Zn, and up to 17% too large at three O. With semicore potentials, which we tried afterwards, its median miss was 18%. We found none at In or H, or in a film.", "series": "Quadrupole couplings: single H atoms in oxygen vacancies in amorphous InGaZnO₄ of low density (4.75 g/cm³)", "cell": {"name": "cell 3, site 135", "atoms_with_no_defect": "In24 Ga24 Zn24 O96", "side_Å": 13.65, "film's_density_g/cm³": 4.75}, "charge": "−1", "hydrogen_is": "H on metal", "metals_about_the_vacant_site_in_the_perfect_film": "In2Ga", "atoms_within_4_Å_of_the_defect_or_described_below,_by_their_numbers_in_this_cell,_xyz_in_Å": "the vacant site: -0.08 -0.08 -0.21; H 167: 0.00 0.00 0.00; Ga 45: 0.33 -0.35 1.58; In 16: 1.02 1.57 -0.55; O 117: 2.16 -0.16 1.74; O 137: -0.66 0.76 2.61; O 146: -0.14 -2.06 1.95; O 82: 0.23 1.67 -2.45; In 0: -2.16 -1.27 -2.13; O 159: 0.39 2.97 0.74; Zn 56: -0.46 -3.13 0.28; O 103: -0.18 -1.41 -3.06; O 128: 1.20 -2.92 -0.79; O 122: 2.93 1.03 -0.75; O 152: -1.82 -3.05 -1.01; In 5: 3.66 -0.69 0.30; In 19: -1.12 2.76 2.29; In 15: 0.54 0.17 -4.07; Zn 51: 0.93 -2.96 -2.79", "about_this_form": ["A wider search in r²SCAN has since found a lower form at this site and charge.", "In r²SCAN this form's highest filled level lies over the conduction edge or within 0.3 eV of it, so in a larger cell the band may take its electrons.", "Its H is bonded as at charge +1, and metals nearby trap the two further electrons. Except in Ga-rich films with no In, such forms nearly always lie over their site's form at +1 in HSE06, even with the Fermi level at the conduction edge."], "nuclei": [{"nucleus": "²H of atom 167", "is": "an H on metal", "neighbours_(and_how_many_O_each_metal_has)": "Ga at 1.65 Å (3 O), In at 1.96 Å (3 O); nearest O at 2.78 and 2.80 Å", "C_Q_MHz": {"r²SCAN": 0.056, "LAK": 0.058, "HSE06": 0.057}, "η": {"r²SCAN": 0.56, "LAK": 0.56, "HSE06": 0.56}}, {"nucleus": "¹⁷O of atom 103", "is": "the most changed O within 4 Å", "neighbours_(and_how_many_O_each_metal_has)": "Zn at 1.92 Å (4 O), In at 2.01 Å (5 O), In at 2.19 Å (2 O)", "from_the_defect_Å": 3.15, "in_the_perfect_film": "Zn at 1.95 Å (4 O), In at 2.00 Å (4 O), In at 2.06 Å (5 O)", "moved_from_there_Å": 0.51, "in_the_perfect_film_in_r²SCAN": {"C_Q_MHz": 5.4, "η": 0.37}, "C_Q_MHz": {"r²SCAN": 4.66, "LAK": 4.13, "HSE06": 4.92}, "η": {"r²SCAN": 0.62, "LAK": 0.62, "HSE06": 0.7}}, {"nucleus": "⁷¹Ga of atom 45", "is": "the nearest metal to an H on metal", "neighbours": "O at 1.81, 1.81 and 1.85 Å; H at 1.65 Å; nearest metal In at 2.95 Å", "from_the_defect_Å": 1.65, "in_the_perfect_film": "O at 1.82, 1.82, 1.84 and 1.87 Å; nearest metal Ga at 3.04 Å", "moved_from_there_Å": 0.15, "in_the_perfect_film_in_r²SCAN": {"C_Q_MHz": 9.6, "η": 0.73}, "C_Q_MHz": {"r²SCAN": 13.1, "LAK": 13.2, "HSE06": 13.8}, "η": {"r²SCAN": 0.23, "LAK": 0.22, "HSE06": 0.21}}, {"nucleus": "¹¹⁵In of atom 0", "is": "a metal with a share of the trapped electrons", "neighbours": "O at 2.13 and 2.19 Å; nearest metal Zn at 3.25 Å", "from_the_defect_Å": 3.08, "in_the_perfect_film": "O at 2.00, 2.06, 2.07 and 2.08 Å; nearest metal Zn at 2.79 Å", "moved_from_there_Å": 2.15, "s_electrons_gained_in_r²SCAN": 0.34, "in_the_perfect_film_in_r²SCAN": {"C_Q_MHz": -233, "η": 0.98}, "C_Q_MHz": {"r²SCAN": 454, "LAK": 437, "HSE06": 464}, "η": {"r²SCAN": 0.66, "LAK": 0.65, "HSE06": 0.69}}], "other_atoms_within_4_Å": {"columns": "the atom (and its neighbours), its distance from the defect in Å, C_Q in MHz in the perfect film in r²SCAN, the same here in r²SCAN, LAK and HSE06, and η here in r²SCAN", "rows": ["In 16 (3 O and 1 H, was 4 O) 1.96 266 325 320 345 0.84", "O 117 (InGaZn) 2.78 4.91 5.30 4.88 5.49 0.46", "O 137 (InGaZn) 2.80 4.95 4.80 4.27 5.09 0.67", "O 146 (Ga2Zn) 2.84 4.92 5.12 4.69 5.32 0.53", "O 82 (In2Ga) 2.86 5.71 5.28 4.82 5.56 0.33", "O 159 (In2Zn) 3.09 -4.19 -4.37 -3.96 -4.62 0.89", "Zn 56 (4 O) 3.11 -24.8 22.1 22.3 22.7 0.92", "O 128 (GaZn2, was InGaZn) 3.16 4.74 4.05 3.73 4.21 0.41", "O 122 (In2Zn) 3.20 -3.24 3.61 3.21 3.81 0.90", "O 152 (InZn2) 3.53 3.98 4.55 4.27 4.55 0.35", "In 5 (5 O) 3.74 -39 121 119 127 0.57", "In 19 (5 O) 3.76 -175 -129 -127 -138 0.60", "In 15 (5 O) 3.92 -140 200 198 213 0.81", "Zn 51 (4 O) 4.00 18.7 -14.9 -15.1 -15.7 0.55"]}, "run_times": ["r²SCAN ground state, with core levels and field gradients, in VASP, 2 runs (168 atoms): 928 to 964 s each on 16 vCPUs (Intel Xeon).", "LAK ground state, with core levels and field gradients, in VASP (168 atoms): 1,092 s on 16 vCPUs (AMD EPYC).", "HSE06 ground state, with core levels and field gradients, in VASP (168 atoms): 3,421 s on 16 vCPUs (Intel Xeon)."]}